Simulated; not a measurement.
{"formula": "ZnF2", "space_group": "P4_2/mnm", "property": "self-trapping of a carrier as a small polaron", "of": {"carrier": "electron"}, "method": {"name": "r²SCAN supercell at one k-point, searched from several distortions in PBEsol, with the carrier's self-interaction avoided by taking its energy from an orbital of the distorted, neutral cell and its forces from a run with a twentieth of it, and corrected for the cell's size", "program": "VASP 6.6.1, with our DFT code for the permittivities, and pydefect 0.10.1 for the correction", "known_error": "In 34 cases in oxides and halides, of which only three were free holes, it agreed with measurement on whether a carrier traps itself."}, "notes": ["A starting distortion around a single atom was calculated for Zn, and for no other element.", "The remaining notes are on the crystal's structure and ground state.", "The gap of a halide in r²SCAN is typically 25 to 35% too narrow, by our tests."], "structure": {"cell": {"a": 4.703, "c": 3.127}, "sites": [["Zn", "2a", 0, 0, 0], ["F", "4f", 0.3032, 0.3032, 0]], "relaxed_in": "r²SCAN", "starting_structure": "a measured one from the Crystallography Open Database"}, "values": {"trapping_energy_eV": 0.0}, "ground_state": {"method": "r²SCAN", "program": "our DFT code", "energy_above_hull_meV_per_atom": 0, "magnetic_order": "none"}, "notes_on_the_results": {"notes": ["The supercell has 78 atoms, and its images lie 9.9 Å apart. In that cell, at one mean-value k-point, away from Γ, VASP relaxed two starting distortions with PBEsol, in which none bound the electron, and then the likeliest of them with r²SCAN. In r²SCAN, at that k-point, the undistorted cell's lowest empty orbital is 64% on Zn and 36% on F, counting only what lies within spheres about the atoms, which would miss much of it if it is s-like.", "No self-trapped electron was found. Held on a single Zn (one with 6 F neighbours), it costs 0.74 eV more than a free electron at the conduction-band bottom, and is on the verge of spreading out. So the trapping energy is given as 0. A large polaron, wider than the cell, isn't ruled out."]}, "run_times": {"this_property": ["Our DFT code, r²SCAN single point (6 atoms, 128 k-points): 5 s on 4 vCPUs (AMD EPYC).", "Our DFT code, r²SCAN DFPT Γ-point phonons, permittivity and Born charges with their ground state (6 atoms, 128 k-points, further k-points of its own for the field's response): 23 s on 4 vCPUs (AMD EPYC).", "pydefect, finite-size charge corrections: 3 s on 4 vCPUs (AMD EPYC)."]}}